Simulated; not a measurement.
{"formula": "Pu2(CN2)3", "space_group": "C2/m", "property": "electric field gradients and quadrupole couplings", "method": {"name": "r²SCAN", "program": "dft", "known_error": "In our tests on 74 crystals, none a known magnet or with a U, 83 quadrupole couplings lay typically 10% from the measured ones, but small ones can be far off, and in four salts with nearly degenerate d orbitals Fe's Mössbauer splittings were mostly 1.6 to 3 times too large."}, "notes": ["The gradients are for atoms at rest. Vzz is the tensor's principal value of largest size. A coupling is the size of eQVzz/h, for the isotope's tabulated quadrupole moment Q (Stone, IAEA, INDC(NDS)-0833, 2021). A site's number counts its element's sites in the structure's order.", "Spin–orbit coupling is left out, which can move the gradients at and beside Pu. In our tests it moved some heavy elements' by next to nothing, and Bi's in Bi₂Se₃ by over half.", "The gradients are those of the magnetic state, whose order, uneven filling of the orbitals or slight distortion can give a site a gradient or an asymmetry that the structure's symmetry forbids. Where it makes a site's atoms differ, the largest is given. An NQR line leaves out the hyperfine field of that order, which would split it.", "The remaining notes are on the crystal's structure and ground state.", "A partly filled 5f shell has several states in r²SCAN, and a calculation can end in one that is up to 0.1 eV per atom above the lowest, with another gap and another ranking of the magnetic orders.", "r²SCAN puts the filled 5f levels of plutonium too high and the empty ones too low, so the real gap may be much wider than r²SCAN's.", "r²SCAN can choose the wrong magnetic order, or give one to a crystal that really has none."], "caution": "Some of these results are doubtful; see the notes after them.", "structure": {"cell": {"a": 14.727, "b": 3.954, "c": 5.304, "beta": 96.78}, "sites": [["Pu", "4i", 0.1352, 0, 0.5759], ["C", "2a", 0, 0, 0], ["C", "4i", 0.3312, 0, 0.9059], ["N", "4i", 0.0112, 0, 0.2325], ["N", "4i", 0.3138, 0, 0.6714], ["N", "4i", 0.3449, 0, 0.1358]], "relaxed_in": "r²SCAN", "starting_structure": "a calculated one, made by putting other elements into a structure from the Materials Project or the Crystallography Open Database and relaxing it with the learned potential PET-OMat"}, "values": {"sites": {"Pu": {"Vzz_1e21_V_per_m2": null}, "C1": {"Vzz_1e21_V_per_m2": -4.0, "asymmetry": 0.26}, "C2": {"Vzz_1e21_V_per_m2": -4.04, "asymmetry": 0.19}, "N1": {"Vzz_1e21_V_per_m2": 1.26, "asymmetry": 0.87, "Vzz_axis": "towards a neighbouring C", "isotope": "14N", "quadrupole_coupling_size_MHz": 0.621, "highest_NQR_line_MHz": 0.601}, "N2": {"Vzz_1e21_V_per_m2": 1.93, "asymmetry": 0.55, "Vzz_axis": "towards a neighbouring C", "isotope": "14N", "quadrupole_coupling_size_MHz": 0.954, "highest_NQR_line_MHz": 0.847}, "N3": {"Vzz_1e21_V_per_m2": 0.67, "asymmetry": 0.6, "Vzz_axis": "towards a neighbouring C", "isotope": "14N", "quadrupole_coupling_size_MHz": 0.329, "highest_NQR_line_MHz": 0.296}}}, "ground_state": {"method": "r²SCAN", "program": "dft", "energy_above_hull_meV_per_atom": 0, "magnetic_order": "antiferromagnetic", "kind_of_order_is_decided_in_this_method": false}, "notes_on_the_results": {"notes": ["In 10²¹ V/m², Vzz comes out as +9.39 (asymmetry 0.97) at Pu. That isn't given as a value, since the f shell may be partly filled, and this calculation can't be relied on for which of its orbitals are filled.", "By Löwdin's projections, N1's p orbital along the axis of Vzz holds 1.31 electrons, and the two across it 1.38 each on average; N2's p orbital along the axis of Vzz holds 1.30 electrons, and the two across it 1.40 each on average; N3's p orbital along the axis of Vzz holds 1.32 electrons, and the two across it 1.36 each on average. These counts move charge from anions to cations, so they compare only between sites with like neighbours, and to about 0.03 electron. In our tests an imbalance of under 0.2 electron followed the gradient poorly.", "Where the asymmetry is near 1, Vzz's sign and axis say little.", "The remaining notes are on the crystal's structure and ground state.", "The ground state's moments on plutonium are the spins alone, without the orbital moments that spin–orbit coupling brings. The real moments on plutonium, and their order, may be quite different, or they may vanish.", "The magnetic order is undecided, since the lowest states are too close to rank with confidence.", "The gap depends on the order: in r²SCAN and on the same k-points, another state, with a net moment of 10.0 μB per formula unit, has a gap that is 0.07 eV narrower."]}, "run_times": {"this_property": ["r²SCAN single point with electric field gradients (22 atoms, 120 k-points, spin-polarised): 72 s on 16 vCPUs (Intel Xeon).", "r²SCAN single point (22 atoms, 120 k-points, spin-polarised): 97 s on 16 vCPUs (Intel Xeon).", "Together these used 45 vCPU-minutes."]}}